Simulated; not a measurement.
{"formula": "HgIn2S4", "space_group": "Fd-3m", "property": "the band gap in LAK, TASK, mTASK or HLE17, semilocal stand-ins for a hybrid", "method": {"name": "a meta-GGA made for gaps, starting from the crystal as relaxed in r²SCAN", "program": "VASP 6.6.1", "settings": {"functional": "HLE17"}, "run_in": "HLE17", "in_general": "Each meta-GGA is self-consistent on the ground state's structure and magnetic order, without spin–orbit coupling. In our tests against measured gaps, mean errors for s–p semiconductors and wide-gap insulators were: TASK +0.1 and −0.5 eV, mTASK +0.4 and +0.5, LAK −0.2 and −2.4, HLE17 −0.3 and −1.7, and r²SCAN −0.6 and −2.5. All were low for oxides with empty d shells, and TASK averaged −0.7 in oxides and fluorides. VASP gives the levels, and our own scripts find the band edges. Any check in GPAW calls Libxc through a wrapper of our own for LAK and HLE17, and makes some of its PAW files afresh.", "caveats": ["HLE17's authors scaled its exchange and correlation empirically, partly to match semiconductors' measured band gaps, and this crystal may have been among those used."]}, "structure": {"origin_choice": 2, "cell": {"a": 10.943}, "sites": [["Hg", "8a", 0.125, 0.125, 0.125], ["In", "16d", 0.5, 0.5, 0.5], ["S", "32e", 0.2601, 0.2601, 0.2601]], "relaxed_in": "r²SCAN", "starting_structure": "a measured one from the Crystallography Open Database"}, "values": {"band_gap_in_HLE17_in_eV": 0.98, "excess_of_the_least_direct_gap_over_the_band_gap_in_HLE17_in_eV": 0.19}, "notes_on_the_results": {"notes": ["Band gap in HLE17, by VASP, on the structure that r²SCAN gave: 0.98 eV, indirect, from a point near k = (0.56, 0.56, 0) to Γ. The least direct gap is 1.17 eV, at Γ. Here k is in the reciprocal axes of the conventional cell.", "Band gap in r²SCAN itself, by our DFT code in the ground state: 0.93 eV, indirect, from a point near k = (0.56, 0.56, 0) to Γ."]}, "run_times": {"this_calculation": ["VASP, HLE17 ground state and band-edge search (14 atoms, 4×4×4 k-mesh): 11 min on 16 vCPUs (AMD EPYC)."]}}